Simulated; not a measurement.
{"material": "amorphous SiO₂/largely crystalline HfO₂ with an oxide layer of 50% B and 50% Sc, at 10.9×10¹⁴ cations/cm²", "family": "thinner and thicker dipole layers between amorphous silica and largely crystalline hafnia", "design": {"dopant": "Sc", "codopant": "B", "share": 50, "cations": 12}, "added_cations_1e14_per_cm2": {"B": 5.44, "Sc": 5.44}, "method": "Learned potentials made this structure. NEP89 quenched the two films, and PET-MAD relaxed them, and then, with every mass set to 25 u, melted the middle of the stack at 5000 K, held it at 3200 K for 4.5 ps, cooled it to 1400 K in 9 ps and then to 100 K, and relaxed it. r²SCAN at 500 eV (PAW, Γ point, dipole correction) then relaxed it for up to 12 steps, towards 0.12 eV/Å. Atoms tagged 0 stayed where the potentials put them, and those tagged 2 moved as one body. The undoped stacks' and crystalline oxides' values were calculated beforehand in the DFT code, with the same PAW files. A threshold shift is the vacuum step of a blank, which is the same stack with a layer of HfO₂, less this stack's. The blank's layer has as many cations as this one. What HSE06 adds to the blank is taken from a blank with eight. No cell was tested for whether bonds still join the silica to the hafnia.", "check_against_measurements": "At this dose the method failed its check. With La, Al and Y, mean shifts from the blank were 0.37 V off, where predicting no shift gives 0.29, though the three came out in the measured order. From the stack with no layer, which wasn't the check's zero, they were 0.20 V off. The measured values were interpolated or scaled from other doses, and the other elements and quantities are unchecked at this one. No measured shift was compared for B. Measured with Sc alone, in other stacks: −0.05 V for a whole film of its oxide, with fixed charge taken out (Adachi et al., ECS Transactions 11(4), 157, 2007).", "limits": "There is no silicon channel, gate metal or fixed charge, and the layer was put at the interface by hand. The potentials have no explicit long-range electrostatics. PET-MAD's energies favour large dipoles more than r²SCAN's do, so it probably exaggerates differences between layers. The slab's free faces can set its gap. The melt's height is fixed by an assumed volume for each oxide, which the added thickness mostly repeats.", "note": "This is one small glass. Its step scatters from glass to glass by 0.6 to 1.2 V, depending on the layer, so only the mean of many is a prediction. A state's shares are as the DFT code divides it among the atoms, and another division would give other shares.", "zero_of_the_shifts": "The blank only adds HfO₂ to HfO₂, which should shift nothing, yet its vacuum step lies 0.41 ± 0.05 V from that of the stack with no layer, for an unknown cause. So the zero of these shifts is unsure by about that much, and those from the blank were mostly more negative than the measured ones. This layer's mean shift is negative from the blank and positive from the stack with no layer, so the calculation doesn't show which way it moves a threshold.", "threshold_shift_of_all_cells_V": {"mean": -0.246, "standard_error": 0.081, "cells": 127, "mean_from_the_stack_with_no_layer": 0.161}, "r2SCAN": {"vacuum_step_hafnia_less_silica_eV": -0.86, "slab_gap_eV": 4.322, "highest_filled_state_shares": {"O": 0.94, "Si": 0.01, "Hf": 0.02, "Sc": 0.01, "B": 0.03}, "lowest_empty_state_shares": {"O": 0.29, "Si": 0.03, "Hf": 0.03, "Sc": 0.64, "B": 0.01}, "threshold_shift_V": -0.578, "largest_force_left_eV_per_angstrom": 0.105, "dopants": {"B": {"effective_coordination_number": 2.94, "oxygen_bond_angstrom": 1.368, "share_of_its_oxygens_on_Si": 0.06, "share_of_its_oxygens_on_Hf": 0.75}, "Sc": {"effective_coordination_number": 5.23, "oxygen_bond_angstrom": 2.114, "share_of_its_oxygens_on_Si": 0.45, "share_of_its_oxygens_on_Hf": 0.55}}, "Si_O_Si_bridges": 40, "oxygens_on_one_Si": 16, "O_O_bonds": 0}, "structure_from_the_learned_potentials": {"cell_angstrom": [10.5, 10.5, 30.0], "elements": "O Si Si O O Si Si O O Si O O O O O O Si Si O O O O O Si O O O O O Si O O Si Si Si O O O O O Si O Si O O Si O Si O O O O O O Si Si Si O Si O Si O O O O O Si Si Si O O O O O Hf O O O O O Hf O Hf O Hf O O O O Hf O O O O O Hf O Hf Hf O Hf O O Hf Hf O O O O Hf O O Hf O O Hf Hf O Hf Hf O Hf Hf O O O Hf O O O O Hf O Hf O O Hf Hf O O O O O O O O O O O O Sc O O B O O Sc O Sc B O O O B B B O Sc O Sc O O Sc B", "tags": "100010010110110111110011000011111010011100101100100110011100101100100111222212212121221211222221122221211212112212211212111111212112211222111111111111111111111111111111111111", "positions_angstrom": [[7.636, 3.628, 13.326], [0.858, 0.258, 6.693], [0.683, 7.931, 6.345], [0.767, 7.976, 7.975], [7.82, 10.309, 18.557], [5.648, 7.048, 6.6], [1.409, 3.101, 6.758], [5.349, 5.237, 13.622], [6.904, 7.275, 5.547], [2.105, 1.223, 12.179], [9.847, 8.569, 12.805], [8.52, 2.298, 8.22], [6.012, 10.35, 12.058], [5.544, 5.137, 16.297], [2.857, 6.079, 8.065], [3.909, 8.753, 12.005], [4.688, 8.15, 19.045], [4.531, 10.148, 12.606], [8.115, 8.027, 11.011], [2.167, 8.74, 9.989], [10.346, 3.455, 6.5], [1.143, 9.414, 5.811], [1.354, 10.314, 12.263], [9.256, 9.103, 11.397], [4.306, 6.373, 5.944], [8.108, 4.556, 6.999], [7.948, 8.412, 7.632], [8.141, 2.042, 5.747], [8.441, 10.498, 11.378], [7.786, 2.708, 9.651], [5.442, 3.387, 11.969], [3.282, 6.56, 10.689], [4.9, 5.996, 15.065], [8.178, 8.204, 6.011], [6.929, 0.083, 10.789], [1.36, 10.481, 8.216], [1.685, 6.778, 5.817], [1.706, 2.221, 10.923], [6.438, 9.527, 9.63], [1.624, 7.477, 12.431], [8.206, 0.493, 6.301], [6.148, 6.028, 7.748], [5.989, 3.609, 13.469], [6.993, 0.261, 7.396], [5.986, 7.101, 18.862], [2.663, 8.003, 11.33], [1.627, 2.932, 8.345], [8.802, 3.104, 6.824], [10.165, 9.255, 10.055], [5.395, 8.51, 7.329], [6.852, 3.969, 9.25], [10.248, 4.355, 12.892], [3.434, 4.155, 9.925], [9.749, 0.4, 6.815], [2.838, 5.842, 6.471], [1.911, 3.374, 9.861], [7.724, 6.523, 10.72], [6.16, 6.255, 10.803], [6.639, 9.308, 8.064], [1.596, 1.596, 6.125], [8.804, 4.074, 12.273], [2.412, 4.269, 6.185], [4.578, 10.034, 14.193], [6.816, 1.53, 10.106], [9.667, 7.594, 5.822], [8.064, 9.692, 5.306], [2.631, 5.594, 9.564], [0.899, 9.18, 9.066], [7.376, 5.182, 8.316], [8.326, 6.074, 9.267], [8.755, 3.189, 10.881], [1.195, 4.893, 9.949], [4.582, 6.547, 22.883], [4.252, 8.297, 24.693], [3.103, 10.047, 24.268], [7.061, 4.797, 24.647], [0.801, 4.797, 21.146], [9.505, 8.3, 24.691], [7.103, 10.051, 22.688], [0.658, 3.182, 18.999], [0.44, 1.298, 23.161], [0.893, 8.294, 20.938], [5.696, 4.797, 23.169], [8.428, 8.493, 20.561], [3.106, 3.047, 24.265], [1.808, 4.803, 24.644], [8.502, 8.168, 17.692], [7.109, 6.541, 22.686], [5.979, 2.516, 18.775], [7.05, 10.039, 20.503], [4.579, 3.047, 22.874], [4.578, 10.05, 22.883], [9.83, 6.551, 22.878], [1.807, 1.298, 24.634], [9.504, 4.803, 24.694], [1.725, 10.251, 20.45], [3.483, 7.747, 20.058], [8.359, 6.548, 24.271], [5.694, 1.3, 23.172], [9.502, 1.293, 24.689], [8.358, 3.048, 24.276], [2.598, 0.003, 18.559], [1.854, 3.051, 22.681], [1.851, 3.096, 20.563], [4.693, 9.477, 16.064], [7.11, 3.048, 22.689], [8.259, 1.2, 20.703], [9.83, 3.052, 22.885], [8.115, 5.129, 17.311], [2.039, 6.438, 20.592], [9.824, 10.048, 22.873], [7.063, 8.297, 24.639], [9.917, 4.832, 18.546], [1.854, 10.045, 22.68], [1.858, 6.547, 22.681], [7.009, 2.907, 20.454], [7.137, 6.679, 20.585], [4.248, 1.302, 24.693], [1.27, 10.165, 17.11], [3.106, 6.546, 24.269], [0.756, 8.349, 17.506], [4.472, 1.189, 19.011], [2.22, 6.995, 16.62], [8.831, 6.206, 19.622], [0.297, 5.843, 16.75], [3.629, 3.179, 18.104], [0.445, 4.802, 23.166], [5.331, 2.779, 14.639], [1.811, 8.3, 24.638], [8.668, 3.418, 19.471], [6.597, 9.094, 16.839], [8.357, 10.047, 24.27], [7.06, 1.302, 24.648], [9.936, 8.051, 19.237], [5.956, 8.274, 21.137], [4.25, 4.793, 24.688], [0.444, 8.301, 23.163], [5.692, 8.299, 23.169], [0.703, 2.606, 15.497], [5.742, 1.226, 20.971], [3.106, 4.648, 19.935], [9.587, 3.47, 16.88], [2.563, 9.058, 15.807], [3.079, 1.439, 20.515], [6.3, 4.819, 20.962], [0.582, 1.357, 20.999], [3.684, 0.917, 12.053], [1.771, 2.041, 13.536], [9.174, 6.185, 14.889], [0.93, 0.299, 15.012], [4.813, 5.112, 11.489], [0.123, 10.096, 19.206], [2.968, 5.499, 17.753], [8.217, 3.855, 16.778], [10.304, 1.224, 17.247], [4.672, 0.802, 16.949], [10.246, 6.358, 13.156], [0.738, 6.411, 19.132], [1.139, 9.058, 13.803], [3.278, 4.433, 18.509], [3.317, 6.258, 15.096], [5.194, 9.726, 19.273], [0.751, 7.205, 14.936], [10.361, 2.376, 16.529], [10.285, 6.388, 15.605], [7.656, 9.284, 17.679], [8.511, 5.694, 11.892], [9.657, 1.534, 19.335], [5.66, 7.425, 15.285], [5.403, 2.969, 16.613], [4.0, 8.084, 17.549], [7.341, 2.976, 16.39], [6.868, 6.811, 16.887], [1.138, 1.618, 14.655]]}, "structure_after_r2SCAN": {"cell_angstrom": [10.5, 10.5, 30.0], "elements": "O Si Si O O Si Si O O Si O O O O O O Si Si O O O O O Si O O O O O Si O O Si Si Si O O O O O Si O Si O O Si O Si O O O O O O Si Si Si O Si O Si O O O O O Si Si Si O O O O O Hf O O O O O Hf O Hf O Hf O O O O Hf O O O O O Hf O Hf Hf O Hf O O Hf Hf O O O O Hf O O Hf O O Hf Hf O Hf Hf O Hf Hf O O O Hf O O O O Hf O Hf O O Hf Hf O O O O O O O O O O O O Sc O O B O O Sc O Sc B O O O B B B O Sc O Sc O O Sc B", "tags": "100010010110110111110011000011111010011100101100100110011100101100100111222212212121221211222221122221211212112212211212111111212112211222111111111111111111111111111111111111", "positions_angstrom": [[7.649, 3.654, 13.284], [0.858, 0.258, 6.693], [0.683, 7.931, 6.345], [0.767, 7.976, 7.975], [7.788, 10.32, 18.413], [5.648, 7.048, 6.6], [1.409, 3.101, 6.758], [5.328, 5.22, 13.526], [6.904, 7.275, 5.547], [2.136, 1.225, 12.122], [9.855, 8.596, 12.793], [8.52, 2.298, 8.22], [6.038, 10.348, 12.055], [5.504, 5.143, 16.184], [2.857, 6.079, 8.065], [3.94, 8.755, 11.944], [4.686, 8.161, 18.91], [4.53, 10.166, 12.532], [8.134, 8.044, 10.992], [2.185, 8.733, 9.955], [10.346, 3.455, 6.5], [1.143, 9.414, 5.811], [1.393, 10.316, 12.229], [9.262, 9.124, 11.393], [4.306, 6.373, 5.944], [8.108, 4.556, 6.999], [7.948, 8.412, 7.632], [8.141, 2.042, 5.747], [8.455, 10.52, 11.363], [7.792, 2.712, 9.647], [5.502, 3.39, 11.868], [3.29, 6.555, 10.671], [4.868, 6.002, 14.953], [8.178, 8.204, 6.011], [6.942, 0.093, 10.778], [1.36, 10.481, 8.216], [1.685, 6.778, 5.817], [1.676, 2.228, 10.899], [6.45, 9.528, 9.63], [1.625, 7.493, 12.377], [8.206, 0.493, 6.301], [6.148, 6.028, 7.748], [6.005, 3.604, 13.386], [6.993, 0.261, 7.396], [5.987, 7.126, 18.705], [2.683, 8.006, 11.294], [1.627, 2.932, 8.345], [8.802, 3.104, 6.824], [10.175, 9.258, 10.057], [5.395, 8.51, 7.329], [6.852, 3.969, 9.25], [10.264, 4.393, 12.841], [3.423, 4.151, 9.899], [9.749, 0.4, 6.815], [2.838, 5.842, 6.471], [1.9, 3.38, 9.85], [7.731, 6.547, 10.69], [6.164, 6.299, 10.746], [6.639, 9.308, 8.064], [1.596, 1.596, 6.125], [8.818, 4.096, 12.238], [2.412, 4.269, 6.185], [4.504, 10.093, 14.116], [6.819, 1.534, 10.092], [9.667, 7.594, 5.822], [8.064, 9.692, 5.306], [2.623, 5.598, 9.557], [0.899, 9.18, 9.066], [7.376, 5.182, 8.316], [8.34, 6.08, 9.245], [8.775, 3.194, 10.86], [1.188, 4.902, 9.942], [4.58, 6.579, 22.735], [4.25, 8.329, 24.546], [3.101, 10.079, 24.12], [7.059, 4.829, 24.5], [0.785, 4.82, 20.988], [9.503, 8.332, 24.543], [7.101, 10.082, 22.54], [0.662, 3.206, 18.847], [0.438, 1.329, 23.014], [0.886, 8.32, 20.787], [5.694, 4.828, 23.022], [8.412, 8.522, 20.412], [3.104, 3.079, 24.118], [1.806, 4.834, 24.496], [8.476, 8.186, 17.548], [7.107, 6.573, 22.538], [5.969, 2.546, 18.634], [7.038, 10.064, 20.353], [4.577, 3.079, 22.727], [4.576, 10.082, 22.736], [9.828, 6.583, 22.73], [1.805, 1.329, 24.486], [9.502, 4.834, 24.547], [1.703, 10.28, 20.313], [3.494, 7.742, 19.928], [8.357, 6.58, 24.123], [5.692, 1.331, 23.025], [9.5, 1.325, 24.542], [8.356, 3.08, 24.128], [2.586, 0.001, 18.436], [1.852, 3.083, 22.534], [1.842, 3.119, 20.423], [4.667, 9.508, 15.97], [7.108, 3.08, 22.542], [8.24, 1.231, 20.557], [9.828, 3.083, 22.738], [8.084, 5.147, 17.203], [2.034, 6.46, 20.454], [9.822, 10.079, 22.725], [7.061, 8.329, 24.492], [9.918, 4.854, 18.43], [1.852, 10.076, 22.533], [1.856, 6.579, 22.534], [6.994, 2.942, 20.306], [7.128, 6.706, 20.437], [4.246, 1.334, 24.546], [1.238, 10.19, 17.01], [3.104, 6.578, 24.121], [0.713, 8.373, 17.365], [4.458, 1.22, 18.89], [2.197, 6.998, 16.523], [8.832, 6.239, 19.489], [0.254, 5.864, 16.65], [3.609, 3.177, 17.993], [0.443, 4.833, 23.019], [5.315, 2.756, 14.518], [1.809, 8.331, 24.49], [8.657, 3.447, 19.346], [6.579, 9.125, 16.676], [8.355, 10.079, 24.122], [7.058, 1.334, 24.501], [9.924, 8.07, 19.094], [5.946, 8.298, 20.984], [4.248, 4.825, 24.541], [0.442, 8.333, 23.015], [5.69, 8.33, 23.022], [0.72, 2.65, 15.402], [5.725, 1.251, 20.819], [3.1, 4.668, 19.804], [9.567, 3.498, 16.759], [2.524, 9.066, 15.694], [3.059, 1.455, 20.382], [6.293, 4.851, 20.817], [0.564, 1.397, 20.852], [3.707, 0.922, 11.914], [1.857, 2.056, 13.483], [9.12, 6.254, 14.802], [0.935, 0.341, 14.924], [4.844, 5.101, 11.41], [0.114, 10.127, 19.059], [2.956, 5.495, 17.616], [8.196, 3.88, 16.659], [10.287, 1.261, 17.127], [4.641, 0.832, 16.829], [10.252, 6.401, 13.083], [0.75, 6.449, 18.986], [1.171, 9.078, 13.784], [3.271, 4.441, 18.386], [3.286, 6.275, 14.978], [5.181, 9.737, 19.12], [0.731, 7.21, 14.845], [10.355, 2.415, 16.42], [10.243, 6.42, 15.515], [7.632, 9.297, 17.531], [8.508, 5.701, 11.848], [9.641, 1.566, 19.208], [5.642, 7.421, 15.149], [5.389, 2.981, 16.491], [3.973, 8.094, 17.422], [7.327, 3.002, 16.249], [6.87, 6.823, 16.731], [1.172, 1.654, 14.582]]}, "run_times": ["melt and quench of 2 cells with the learned potential PET-MAD, 64 runs (174 atoms): 3,039 to 5,379 s each on 4 vCPUs (AMD EPYC).", "r²SCAN relaxation, 127 runs (174 atoms): 98 to 826 s each on 16 vCPUs (AMD EPYC, Intel Xeon).", "HSE06 single point, 4 runs (174 atoms): 584 to 919 s each on 16 vCPUs (AMD EPYC, Intel Xeon)."]}